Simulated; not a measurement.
{"formula": "Pd7S4", "space_group": "P2_12_12", "property": "electric field gradients and quadrupole couplings", "method": {"name": "r²SCAN", "program": "dft", "known_error": "In our tests on 74 crystals, 83 quadrupole couplings of various elements lay typically 10% from the measured ones, and within 25% four times in five, though small ones can be far off."}, "notes": ["The gradients are for atoms at rest. Vzz is the tensor's principal value of largest size. A coupling is the size of eQVzz/h, for the isotope's tabulated quadrupole moment Q (Stone, IAEA, INDC(NDS)-0833, 2021). A site's number counts its element's sites in the structure's order."], "caution": "Some of these results are doubtful; see the notes after them.", "structure": {"cell": {"a": 6.965, "b": 10.593, "c": 4.808}, "sites": [["Pd", "2a", 0, 0, 0.1749], ["Pd", "4c", 0.0808, 0.2209, 0.4985], ["Pd", "4c", 0.1235, 0.6312, 0.8406], ["Pd", "4c", 0.1909, 0.4124, 0.1582], ["S", "2a", 0, 0, 0.6735], ["S", "2b", 0, 0.5, 0.5025], ["S", "4c", 0.1788, 0.7773, 0.1832]], "relaxed_in": "r²SCAN", "starting_structure": "a guess, made by putting other elements into another crystal's structure, and relaxing or resizing it with learned potentials"}, "values": {"sites": {"Pd1": {"Vzz_1e21_V_per_m2": null}, "Pd2": {"Vzz_1e21_V_per_m2": null}, "Pd3": {"Vzz_1e21_V_per_m2": null}, "Pd4": {"Vzz_1e21_V_per_m2": null}, "S1": {"Vzz_1e21_V_per_m2": -1.88, "asymmetry": 0.45, "Vzz_axis": "at 90° to its shortest bond (to Pd)", "isotope": "33S", "quadrupole_coupling_size_MHz": 3.16, "highest_NQR_line_MHz": 1.63}, "S2": {"Vzz_1e21_V_per_m2": -3.37, "asymmetry": 0.25, "Vzz_axis": "at 53° to its shortest bond (to Pd)", "isotope": "33S", "quadrupole_coupling_size_MHz": 5.66, "highest_NQR_line_MHz": 2.86}, "S3": {"Vzz_1e21_V_per_m2": -2.83, "asymmetry": 0.51, "Vzz_axis": "at 21° to its shortest bond (to Pd)", "isotope": "33S", "quadrupole_coupling_size_MHz": 4.75, "highest_NQR_line_MHz": 2.48}}}, "ground_state": {"method": "r²SCAN", "program": "dft", "energy_above_hull_meV_per_atom": 27, "magnetic_order": "none"}, "notes_on_the_results": {"notes": ["In 10²¹ V/m², Vzz comes out as −4.56 (asymmetry 0.90) at Pd1, +3.03 (asymmetry 0.24) at Pd2, +0.53 (asymmetry 0.31) at Pd3 and +2.18 (asymmetry 0.74) at Pd4. That isn't given as a value, since it's what is left of large parts that cancel, on which our codes have disagreed.", "At S1, a coarser mesh of k-points changes the gradient by 7%.", "By Löwdin's projections, S1's p orbital along the axis of Vzz holds 1.51 electrons, and the two across it 1.46 each on average; S2's p orbital along the axis of Vzz holds 1.52 electrons, and the two across it 1.46 each on average; S3's p orbital along the axis of Vzz holds 1.51 electrons, and the two across it 1.47 each on average. These counts move charge from anions to cations, so they compare only between sites with like neighbours, and to about 0.03 electron. In our tests an imbalance of under 0.2 electron followed the gradient poorly.", "Where the asymmetry is near 1, Vzz's sign and axis say little."]}, "run_times": {"this_property": ["r²SCAN single point with electric field gradients, 2 runs (22 atoms): 36 s (240 k-points) and 68 s (550 k-points) on 16 vCPUs (AMD EPYC).", "r²SCAN single point (22 atoms, 240 k-points): 52 s on 16 vCPUs (AMD EPYC).", "Together these used 42 vCPU-minutes."]}}